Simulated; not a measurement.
{"formula": "Ca6Cu2Al", "space_group": "Immm", "property": "relaxed structure and formation energy", "method": {"name": "r²SCAN", "program": "dft", "known_error": "On alloys and other crystals with few anions or none in our tests, it missed measured formation enthalpies by 0.05 eV per atom and volumes by 1.5% on average. Its competing phases and elements may have used any of our builds. Put on one zero, their energies agreed within 0.13 meV per atom in nine of ten, but about one magnetic run in fifty ended in another state."}, "notes": ["The hull is built from a list of measured and predicted phases of these elements, in the same method. Most of those were relaxed by a learned potential and then loosely by DFT, which in a few left the potential's cell as it was.", "In our tests the cohesive energies of 22 transition metals missed by 0.4 eV per atom on average, and a compound carries its elements' errors in proportion.", "The states at the Fermi level are averaged over about 0.1 eV.", "A label such as Ca1 counts that element's sites, in the structure's order.", "The formation energy is relative to fcc Ca, fcc Cu and fcc Al.", "Our list of phases has no other structure of this formula, so none was compared."], "structure": {"cell": {"a": 9.728, "b": 10.067, "c": 10.776}, "sites": [["Ca", "8l", 0, 0.3057, 0.2382], ["Ca", "8m", 0.2006, 0, 0.1739], ["Ca", "8n", 0.2842, 0.3161, 0], ["Cu", "4g", 0, 0.1297, 0], ["Cu", "4i", 0, 0, 0.3867], ["Al", "2b", 0, 0.5, 0.5], ["Al", "2d", 0.5, 0, 0.5]], "relaxed_in": "r²SCAN", "before_relaxation": {"source": "a calculated one from the Alexandria database", "space_group": "Immm", "cell": {"a": 9.747, "b": 10.007, "c": 10.834}, "sites": [["Ca", "8l", 0, 0.3084, 0.2416], ["Ca", "8m", 0.1978, 0, 0.1709], ["Ca", "8n", 0.2834, 0.3167, 0], ["Cu", "4g", 0, 0.1482, 0], ["Cu", "4i", 0, 0, 0.3842], ["Al", "2b", 0, 0.5, 0.5], ["Al", "2d", 0.5, 0, 0.5]]}}, "values": {"formation_energy_eV_per_atom": -0.092, "energy_above_hull_meV_per_atom": 39, "cohesive_energy_eV_per_atom": 2.75, "band_gap_eV": 0.0, "states_at_fermi_level_per_eV_per_atom": 0.69, "unenhanced_sommerfeld_coefficient_mJ_per_K2_per_mol_of_atoms": 1.62, "density_g_per_cm3": 2.48, "volume_Å3_per_atom": 29.31, "magnetic_order": "none", "dimensions_of_bonding": 3, "is_polar": false, "nearest_neighbours_Å": {"Cu–Cu": 2.44, "Ca–Cu": 3.0, "Ca–Al": 3.23}, "neighbours": {"Ca1": "2 Cu at 3.12 and 3.47 Å, 2 Al at 3.23 and 3.43 Å and 9 Ca at 3.63 to 3.91 Å", "Ca2": "3 Cu (2 at 3.00 and 1 at 3.01 Å), 1 Al at 3.46 Å and 7 Ca at 3.63 to 3.78 Å", "Ca3": "3 Cu (2 at 3.05 and 1 at 3.34 Å), 2 Al at 3.33 and 3.81 Å and 7 Ca at 3.70 to 3.78 Å", "Cu1": "1 Cu at 2.61 Å and 8 Ca (4 at 3.00, 2 at 3.12 and 2 at 3.34 Å)", "Cu2": "1 Cu at 2.44 Å and 8 Ca (2 at 3.01, 4 at 3.05 and 2 at 3.47 Å)", "Al1": "12 Ca (4 at 3.43, 4 at 3.46 and 4 at 3.81 Å) [icosahedron]", "Al2": "8 Ca (4 at 3.23 and 4 at 3.33 Å)"}, "shortest_distances_of_other_pairs_Å": {"Cu–Al": 3.73}, "lowest_mixture_of_other_formulas": [{"formula": "Ca2Cu", "space_group": "Pnma", "share_of_atoms": 0.581, "formation_energy_eV_per_atom": -0.084, "structure_is_from": "the Materials Project"}, {"formula": "Ca8Al3", "space_group": "P-1", "share_of_atoms": 0.355, "formation_energy_eV_per_atom": -0.185, "structure_is_from": "the Materials Project"}, {"formula": "Ca3Cu4Al2", "space_group": "C2/m", "share_of_atoms": 0.065, "formation_energy_eV_per_atom": -0.261, "structure_is_from": "Alexandria"}], "energy_above_that_mixture_meV_per_atom": 39}, "notes_on_the_results": {"notes": ["DFT reaches this structure both by itself and after a learned potential has taken the relaxation's first steps. No distortion of lower symmetry was looked for, except any that an order of spins or orbitals brings, so the crystal may be unstable against one.", "The relaxed crystal is itself among the listed phases, one from Alexandria.", "No moments survive from a start with parallel spins."]}, "run_times": {"relaxation_and_ground_state": ["The learned potential PET-MAD, first guess at the structure, which DFT may not use (18 atoms): 22 s on 4 vCPUs (Intel Xeon).", "r²SCAN single point, 3 runs (18 atoms): from 17 s (72 k-points, light settings) to 1.8 min (3×3×3 k-mesh, spin-polarised) on 4 vCPUs (Intel Xeon), summing to 3.0 min.", "r²SCAN single point (18 atoms, 72 k-points, spin-polarised, light settings): 17 s on 16 vCPUs (AMD EPYC).", "r²SCAN relaxation, 3 runs (18 atoms): from 12 s (3×3×3 k-mesh, 6 steps) to 18 s (72 k-points, 5 steps) on 16 vCPUs (AMD EPYC), summing to 44 s.", "r²SCAN single point with band energies (18 atoms, 96 k-points, bands at 90 k-points): 24 s on 16 vCPUs (AMD EPYC).", "Together these used 36 vCPU-minutes."]}}